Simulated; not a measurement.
{"formula": "Ge", "space_group": "Fd-3m", "property": "point defect", "of": {"defect": "Al on Ge's site", "site": ["Ge", "96g", 0.0674, 0.0674, 0.3704]}, "method": {"name": "r²SCAN supercell at one k-point, searched from several starting structures in PBEsol, corrected for its size, and set against HSE06's band edges", "program": "VASP 6.6.1, with our DFT code for the band edges and the permittivity, and pydefect 0.10.1 for the correction", "known_error": "Twenty-four acceptors' levels were 0.26 eV from measured ones on average, and mostly too deep; formation energies were 0.5 eV off for Schottky and Frenkel pairs, nearly all in halides, and a like calculation of neutral oxygen vacancies was 0.8 eV off."}, "notes": ["Charges from +3 to −1 were calculated, in a supercell of 68 atoms whose images lie 10.8 Å apart. There, at one mean-value k-point, away from Γ, VASP relaxed 14 defect structures with PBEsol, and then, with r²SCAN, the best at each charge that the defect held. A relaxation stops, often at its first step in the second functional, once it is predicted to gain under 4 meV more in the first or 8 meV in the second, and that gain is counted. One that runs out of steps may have up to 50 meV left. The size correction (after Kumagai and Oba) uses a static permittivity of 11.6. Of three sites it is on the one that is lowest at a charge of −1, by 0.21 and 0.30 eV in PBEsol. Its other charges were started only there, and on another site its levels may differ.", "Only the nearest neighbours are listed, so longer bonds may be left out."], "caution": "Some of these results are doubtful; see the notes after them.", "values": {"host_band_gap_eV": 1.42, "stable_charges": [0, -1], "transition_levels": [{"charges": "0/-1", "above_valence_band_eV": 0.26, "below_conduction_band_eV": 1.16}], "formation_energy_with_fermi_level_at_valence_band_top_eV": {"0": 1.15, "-1": 1.4}, "formation_energy_with_fermi_level_in_mid_gap_eV": 0.69, "growth_for_these_energies": {"favours_the_defect": "most", "chemical_potentials_from_elements_at_0_K_eV": {"Al": 0.0, "Ge": 0.0}, "in_equilibrium_with": ["the phases into which the crystal would decompose, in its place", "elemental Al"]}, "unpaired_electrons": {"0": 1, "-1": 0}}, "measured": ["Measured on Ge (diamond, Fd-3m): defect level above the valence band 0.01 eV (for Al, acceptor).", "Measured on Ge (diamond, Fd-3m): defect level above the valence band 0.0102 eV (for Al, acceptor).", "Measured on Ge (diamond, Fd-3m): defect level above the valence band 0.0102 eV (for Al, acceptor, substitutional)."], "structure": {"origin_choice": 2, "cell": {"a": 15.249}, "sites": [["Ge", "8a", 0.125, 0.125, 0.125], ["Ge", "32e", 0.2169, 0.2169, 0.2169], ["Ge", "96g", 0.0674, 0.0674, 0.3704]], "relaxed_in": "r²SCAN", "starting_structure": "a calculated one from the Materials Project"}, "ground_state": {"method": "r²SCAN", "program": "our DFT code", "energy_above_hull_meV_per_atom": 45, "magnetic_order": "none"}, "notes_on_the_results": {"notes": ["Aligned by the mean electrostatic potential, HSE06's valence-band top lies 0.13 eV below r²SCAN's, and its conduction-band bottom 0.21 eV above r²SCAN's, whose gap is 1.07 eV with the supercell's settings. Unless it is said below, a deep level stays put while those edges move, so its depth changes by that edge's shift.", "At a charge of 0 the hole has a wide orbital made of the band's own states, so that hole's energy is counted from the valence-band top, and moves with it from r²SCAN to HSE06.", "At a charge of −1, it has 4 Ge at 2.45 to 2.47 Å, where Ge had 4 Ge at 2.45 to 2.48 Å. At a charge of 0, with one unpaired electron, it has 4 Ge at 2.46 to 2.56 Å, where Ge had 4 Ge at 2.45 to 2.48 Å.", "These energies put the crystal 45 meV per atom above its competing phases of other formulas, so it is taken as level with them, which narrows the chemical potentials' range or fixes them.", "The following capture's numbers are only for information, and aren't settled, since a carrier has a wide orbital, which so small a cell confines. At a charge of 0 the defect can capture an electron from the conduction-band bottom, which frees 1.16 eV. The atoms then move, by 1.5 amu^½ Å in mass-weighted distance, and give 0.08 eV to phonons, so the emission peaks at 1.08 eV. They relax too little within the cell for the phonons' energy to be told from noise, but by a classical estimate the band is 0.15 eV wide at half its height at 300 K. As it came, that energy is 29 meV, for a Huang–Rhys factor of 2.7, which is only for information. The two states' parabolas cross 3.7 eV up, which is the classical barrier to capture without light. Any error in HSE06's gap passes into these energies.", "With the Fermi level at the valence-band top, the formation energy is 2.00 eV at a charge of +3, 1.51 eV at +2 and 1.24 eV at +1. By these runs those charges are never stable, and in a larger cell the defect may not keep them.", "With the Fermi level less than 0.02 eV below the conduction-band bottom its energy is below zero, so it would form until it had pushed the Fermi level back.", "The remaining notes are on the crystal's structure and ground state.", "Another structure of this formula, a measured one (COD 9011999) in space group Fd-3m too but with its atoms arranged differently, lies 44 meV per atom below the crystal.", "At its size, the gap in r²SCAN is typically 20 to 40% too narrow, by our tests, and can be under half the real one."]}, "run_times": {"this_property": ["Our DFT code, r²SCAN single point (34 atoms, 16 k-points): 17 s on 4 vCPUs (AMD EPYC).", "Our DFT code, HSE06 single point with band energies (34 atoms, 16 k-points, bands at 1 k-point): 1.9 min on 32 vCPUs (AMD EPYC).", "Our DFT code, r²SCAN single point with band energies (34 atoms, 3×3×3 k-mesh, bands at 4 k-points): 10 s on 16 vCPUs (AMD EPYC).", "Our DFT code, r²SCAN DFPT Γ-point phonons, permittivity and Born charges with their ground state (34 atoms, 3×3×3 k-mesh, 4×4×4 k-mesh for the density and further k-points of its own for the field's response): 4.8 min on 16 vCPUs (AMD EPYC).", "pydefect, finite-size charge corrections, 18 runs: 2 to 4 s each on 4 vCPUs (AMD EPYC), summing to 53 s.", "Its runs, timed or not, include those on the perfect crystal, and any on an element, but not those behind its hull of competing phases."]}}